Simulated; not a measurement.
{"formula": "FrAuSn2", "space_group": "Cmcm", "property": "electric field gradients and quadrupole couplings", "method": {"name": "r²SCAN", "program": "dft", "known_error": "These runs use's own PAW data, which differ from the ground state's."}, "notes": ["The gradients are for atoms at rest. Vzz is the tensor's principal value of largest size. A coupling is the size of eQVzz/h, for the isotope's tabulated quadrupole moment Q (Stone, IAEA, INDC(NDS)-0833, 2021).", "Spin–orbit coupling is left out, which can move the gradients at and beside Au and Sn. In our tests it moved some heavy elements' by next to nothing, and Bi's in Bi₂Se₃ by over half.", "We haven't compared a gradient at Fr with measurement, so the known error doesn't cover it.", "The remaining notes are on the crystal's structure and ground state.", "Nearly all the compounds of Fr from which the hull is built are copies of like elements' compounds, so a missing competing phase is likelier than usual."], "caution": "Some of these results are doubtful; see the notes after them.", "structure": {"cell": {"a": 4.457, "b": 15.31, "c": 8.032}, "sites": [["Fr", "4c", 0, 0.0366, 0.25], ["Au", "4c", 0, 0.7705, 0.25], ["Sn", "8f", 0, 0.323, 0.0552]], "relaxed_in": "r²SCAN", "starting_structure": "a guess, made by putting other elements into another crystal's structure, with its cell estimated from like compounds, by learned potentials and a fit to DFT's volumes"}, "values": {"sites": {"Fr": {"Vzz_1e21_V_per_m2": -15.3, "asymmetry": 0.47}, "Au": {"Vzz_1e21_V_per_m2": 23.1, "asymmetry": 0.25, "Vzz_axis": "along b", "isotope": "197Au", "quadrupole_coupling_size_MHz": 306, "highest_NQR_line_MHz": 155}, "Sn": {"Vzz_1e21_V_per_m2": -5.68, "asymmetry": 0.05}}}, "ground_state": {"method": "r²SCAN", "program": "dft", "energy_above_hull_meV_per_atom": 0, "magnetic_order": "none"}, "notes_on_the_results": {"notes": ["By Löwdin's projections in the DFT code, Au's d orbitals hold 9.64 electrons, and dxy + dx²−y² − (dxz + dyz)/2 − dz² is −0.11, with z along the axis of Vzz. These counts move charge from anions to cations, so they compare only between sites with like neighbours, and to about 0.03 electron. A positive imbalance makes Vzz more positive, but uneven p orbitals, which aren't counted, often outweigh it.", "The gradient at Au is less sure than the known error says. Those of linear gold(I) were 11 to 38% too small, and those of square-planar gold(III) up to 1.9 mm/s off, most of all where the measured one is near zero.", "At Fr and Sn, a coarser mesh of k-points may change the gradient by up to a quarter, or by 0.04 × 10²¹ V/m² where it is small."]}, "run_times": {"this_property": ["r²SCAN single point with electric field gradients (8 atoms, 1,536 k-points): 84 s on 4 vCPUs (Intel Xeon).", "r²SCAN single point with electric field gradients on a coarser k-mesh as a check (8 atoms, 750 k-points): 52 s on 4 vCPUs (Intel Xeon).", "r²SCAN single point (8 atoms, 400 k-points): 49 s on 4 vCPUs (Intel Xeon).", "Together these used 12 vCPU-minutes."]}}